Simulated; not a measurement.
{"formula": "VRh2Pt", "space_group": "P4/mmm", "property": "magnetic ground state among collinear orders", "method": {"name": "r²SCAN", "program": "dft", "known_error": "On metals of V to Ni other than oxides and halides in our tests, it told rightly whether a magnet has a net moment or is an antiferromagnet in 82 of 96, made strong magnets' net moments 14% too large on average, and gave moments to 13 of 22 that have no magnetic order. Its competing phases and elements may have used any of our builds. Put on one zero, their energies agreed within 0.13 meV per atom in nine of ten, but about one magnetic run in fifty ended in another state."}, "notes": ["The moments are spins alone, and a site's is that within a sphere whose radius is about 0.4 of its atom's shortest bond.", "The values with spin–orbit coupling rest on a further run, with no atom moved and the spins started along c. All the others leave it out.", "Plain r²SCAN's moments in the antiferromagnetic metals that we tested were about right where the measured ones are large, but 1 to 2 μB too high where those are about 2 μB or less. Plain r²SCAN also gives moments, small or large, to many metals that have no magnetic order."], "caution": "Some of these results are doubtful; see the notes after them.", "structure": {"cell": {"a": 3.834, "c": 3.771}, "sites": [["V", "1a", 0, 0, 0], ["Rh", "2e", 0, 0.5, 0.5], ["Pt", "1c", 0.5, 0.5, 0]], "relaxed_in": "r²SCAN", "starting_structure": "a calculated one from the Alexandria database"}, "values": {"magnetic_order": "antiferromagnetic", "kind_of_order_is_decided_in_this_method": true, "net_moment_μB_per_formula_unit": 0.0, "site_moments_μB": {"V": [0.89, -0.89]}, "with_spin_orbit": {"sizes_of_spin_moments_μB": {"V": 0.79}}, "without_it_on_the_same_k_points": {"sizes_of_spin_moments_μB": {"V": 0.79}}, "list_of_orders": [{"order": "the ground state's order (spins opposed in all of the V–V pairs at 3.77 Å and all at 3.83 Å)", "energy_meV_per_magnetic_atom": -12.6}, {"order": "parallel spins", "energy_meV_per_magnetic_atom": 0}, {"order": "spins opposed in none of the V–V pairs at 3.77 Å and half at 3.83 Å (0.5 μB on V)", "energy_meV_per_magnetic_atom": 13.8}, {"order": "spins opposed in all of the V–V pairs at 3.77 Å and half at 3.83 Å (0.3 μB on V)", "energy_meV_per_magnetic_atom": 16.1}]}, "ground_state": {"method": "r²SCAN", "program": "dft", "energy_above_hull_meV_per_atom": 0}, "notes_on_the_results": {"notes": ["By their coarse meshes of k-points, the list's energies can be several meV off.", "Spins are opposed in all of the V–V pairs at 3.77 Å and in all at 3.83 Å. The spins form alternating (111) layers, 2.2 Å apart.", "This is the lowest state found from seven collinear starts. The list's distances and energies, per V, are from rougher runs with fewer k-points, on the structure relaxed from parallel spins. With the full k-points, and relaxed only where that promised a gain, this state lies 9.3 meV per V below parallel spins. Relaxing this order promised next to no gain, so its structure is the one to which the parallel start relaxed. The list leaves out further states, from +16.5 up."]}}